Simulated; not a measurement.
{"formula": "YTe3", "space_group": "Cmcm", "property": "relaxed structure and ground state", "method": {"name": "optB86b-vdW", "program": "VASP 6.6.1", "in_general": "The crystal is relaxed with density functional theory in VASP, a plane-wave PAW code, using optB86b-vdW, a nonlocal van der Waals functional, with spin. DFT starts from a learned potential's guess (PET-MAD or PET-OMat) where that lies near the starting structure, and from the starting structure too where the guess goes far. A few collinear magnetic orders are tried wherever a moment survives, and the relaxation keeps the starting symmetry unless such an order lowers it. All this is at 0 K, for perfectly ordered crystals, without zero-point energy, spin–orbit coupling or a Hubbard U. VASP gives the energies, forces and stresses, and our own optimiser moves the atoms and the cell, with the stress corrected for the finite cutoff."}, "structure": {"cell": {"a": 4.319, "b": 25.604, "c": 4.327}, "sites": [["Y", "4c", 0, 0.1698, 0.25], ["Te", "4c", 0, 0.2941, 0.25], ["Te", "4c", 0, 0.5722, 0.25], ["Te", "4c", 0, 0.9278, 0.25]], "relaxed_in": "optB86b-vdW", "starting_structure": "a calculated one from the Materials Project", "before_relaxation": {"space_group": "Cmcm", "cell": {"a": 4.337, "b": 26.363, "c": 4.338}, "sites": [["Y", "4c", 0, 0.1716, 0.25], ["Te", "4c", 0, 0.2932, 0.25], ["Te", "4c", 0, 0.5756, 0.25], ["Te", "4c", 0, 0.9244, 0.25]]}}, "values": {"volume_Å3_per_atom": 29.91, "density_g_per_cm3": 6.55, "formation_energy_eV_per_atom": -0.962, "band_gap_eV": 0.0, "magnetic_order": "none"}, "notes_on_the_results": {"notes": ["Relaxed YTe₃: space group Cmcm, 8 atoms in the primitive cell, 29.91 Å³ per atom, 6.55 g/cm³", "Neighbours: Y has 9 Te at 3.18 to 3.31 Å. Te1 has 5 Y (1 at 3.18 and 4 at 3.19 Å). Te2 has 4 Te at 3.06 Å and 2 Y at 3.30 Å. Te3 has 4 Te at 3.06 Å and 2 Y at 3.31 Å.", "The strongest bonds, judged by their lengths, form layers, and the shortest contact between those is Te–Te at 4.28 Å.", "Formation energy: −0.962 eV per atom, from hcp Y (space group P6_3/mmc) and trigonal Te (space group P3_121).", "Magnetism: no moments. No lower state came from starting with parallel spins.", "Band gap (optB86b-vdW): none, so it is a metal. The density of states at the Fermi level, averaged over about 0.1 eV, is 0.24 per eV per atom."]}, "run_times": {"this_calculation": ["VASP, optB86b-vdW single point, 3 runs (8 atoms, light settings): from 34 s (96 k-points) to 94 s (96 k-points, spin-polarised) on 16 vCPUs, summing to 2.9 min.", "The learned potential PET-OMat, finite-difference Hessian to precondition DFT's relaxation, 2 runs (8 atoms): 10 to 11 s each on 4 vCPUs (AMD EPYC).", "VASP, optB86b-vdW relaxation, 2 runs (8 atoms): 7.1 min (96 k-points, 8 steps) and 10 min (196 k-points, 7 steps) on 16 vCPUs (Intel Xeon).", "VASP, optB86b-vdW single point with band energies (8 atoms, 196 k-points, bands at 114 k-points): 2.7 min on 16 vCPUs (AMD EPYC).", "Together these used 6.2 vCPU-hours."]}}